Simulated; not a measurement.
{"formula": "Ti6Sb2P", "space_group": "P-62m", "property": "electric field gradients and quadrupole couplings", "method": {"name": "r²SCAN", "program": "dft", "known_error": "In our tests on 74 crystals, 83 quadrupole couplings of various elements lay typically 10% from the measured ones, and within 25% four times in five, though small ones can be far off."}, "notes": ["The gradients are for atoms at rest. Vzz is the tensor's principal value of largest size. A coupling is the size of eQVzz/h, for the isotope's tabulated quadrupole moment Q (Stone, IAEA, INDC(NDS)-0833, 2021). A site's number counts its element's sites in the structure's order.", "Spin–orbit coupling is left out, which can move the gradients at and beside Sb. In our tests it moved some heavy elements' by next to nothing, and Bi's in Bi₂Se₃ by over half."], "caution": "Some of these results are doubtful; see the notes after them.", "values": {"sites": {"Ti1": {"Vzz_1e21_V_per_m2": -1.71, "asymmetry": 0.3, "isotope": "49Ti", "quadrupole_coupling_size_MHz": 10.2, "highest_NQR_line_MHz": 2.17}, "Ti2": {"Vzz_1e21_V_per_m2": 2.47, "asymmetry": 0.7, "isotope": "49Ti", "quadrupole_coupling_size_MHz": 14.7, "highest_NQR_line_MHz": 2.99}, "Sb": {"Vzz_1e21_V_per_m2": 3.99, "asymmetry": 0.0, "Vzz_axis": "along c", "isotope": "121Sb", "quadrupole_coupling_size_MHz": 52.3, "highest_NQR_line_MHz": 15.7}, "P": {"Vzz_1e21_V_per_m2": -2.09, "asymmetry": 0.0}}}, "structure": {"cell": {"a": 7.084, "c": 3.599}, "sites": [["Ti", "3f", 0.237, 0, 0], ["Ti", "3g", 0.6263, 0, 0.5], ["Sb", "2c", "1/3", "2/3", 0], ["P", "1b", 0, 0, 0.5]], "relaxed_in": "r²SCAN", "starting_structure": "a calculated one from the Open Quantum Materials Database"}, "ground_state": {"method": "r²SCAN", "program": "dft", "energy_above_hull_meV_per_atom": 0, "magnetic_order": "none"}, "notes_on_the_results": {"notes": ["By Löwdin's projections, Sb's p orbital along the axis of Vzz holds 1.27 electrons, and the two across it 1.32 each on average. These counts move charge from anions to cations, so they compare only between sites with like neighbours, and to about 0.03 electron. In our tests an imbalance of under 0.2 electron followed the gradient poorly.", "At Ti1, Ti2 and P, a coarser mesh of k-points may change the gradient by up to a quarter, or by 0.04 × 10²¹ V/m² where it is small."]}, "run_times": {"this_property": ["r²SCAN single point with electric field gradients (9 atoms, 3,312 k-points): 20 s on 16 vCPUs (AMD EPYC).", "r²SCAN single point with electric field gradients (9 atoms, 1,458 k-points): 27 s on 4 vCPUs (AMD EPYC).", "r²SCAN single point (9 atoms, 686 k-points): 29 s on 4 vCPUs (AMD EPYC).", "Together these used 9.1 vCPU-minutes."]}}